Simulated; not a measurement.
{"formula": "Ba2CrF6", "space_group": "P2_1/c", "property": "band gap", "method": {"name": "HSE06, without phonons or spin–orbit coupling", "program": "dft", "known_error": "In our tests on 44 magnetic insulators of 3d metals, HSE06 missed the measured gap, mostly an edge of absorption, by 0.7 eV on average, and was usually too wide."}, "notes": ["Whether the gap is direct is judged in the zone of the magnetic cell, which is twice as large as the crystal's primitive cell and folds its bands.", "Excitations within a partly filled d shell can absorb light far below this gap.", "The remaining notes are on the crystal's structure and ground state.", "r²SCAN+U can choose the wrong magnetic order, or give one to a crystal that really has none."], "caution": "The crystal's structure or ground state is in some doubt; see the notes after the results.", "values": {"band_gap_eV": 4.44, "gap_type": "direct", "least_direct_gap_eV": 4.44, "sizes_of_the_largest_moments_within_atomic_spheres_μB": {"Cr": 3.08}}, "structure": {"cell": {"a": 5.332, "b": 7.356, "c": 9.362, "beta": 120.93}, "sites": [["Ba", "4e", 0.2878, 0.1127, 0.7284], ["Cr", "2a", 0, 0, 0], ["F", "4e", 0.1493, 0.0306, 0.239], ["F", "4e", 0.2033, 0.6952, 0.0675], ["F", "4e", 0.352, 0.133, 0.0378]], "relaxed_in": "r²SCAN+U (U = 1 eV on Cr)", "starting_structure": "a calculated one from the Alexandria database"}, "ground_state": {"method": "r²SCAN+U", "program": "dft", "energy_above_hull_meV_per_atom": 83, "band_gap_eV": 2.74, "magnetic_order": "antiferromagnetic", "kind_of_order_is_decided_in_this_method": false}, "notes_on_the_results": {"notes": ["The remaining notes are on the crystal's structure and ground state.", "Another structure of this formula, one from the Materials Project in space group Cmce, lies 49 meV per atom below the crystal.", "The lowest calculated mixture of competing phases rests on the fitted energy of Cr, with which that metal's compounds are usually off by 0.1 eV for each of its atoms, and seldom by over 0.3. Alloys and other metal-rich compounds of Cr are left out in r²SCAN+U, and one of them might lower the mixture.", "The magnetic order is undecided, since the lowest states are too close to rank with confidence.", "The gap depends on the order: in r²SCAN+U and on the same k-points, another state, with a net moment of 4.0 μB per formula unit, has a gap that is 0.06 eV narrower."]}, "run_times": {"this_property": ["HSE06 single point with band energies (36 atoms, 18 k-points, bands at 7 k-points, spin-polarised): 64 s on 32 vCPUs (Intel Xeon)."]}}